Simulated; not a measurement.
{"material": "Si₀.₉₃₇₅Ge₀.₀₆₂₅/Si₀.₇₁₈₇₅Ge₀.₂₈₁₂₅ on Si₀.₇₁₈₇₅Ge₀.₂₈₁₂₅(001)", "family": "junctions of silicon, germanium and tin", "design": {"substrate": "Si0.71875Ge0.28125", "face": "001", "first": "Si0.9375Ge0.0625", "second": "Si0.71875Ge0.28125"}, "junction": "Si₀.₉₃₇₅Ge₀.₀₆₂₅/Si₀.₇₁₈₇₅Ge₀.₂₈₁₂₅ on Si₀.₇₁₈₇₅Ge₀.₂₈₁₂₅(001)", "substrate": "Si0.71875Ge0.28125", "face": "001", "method": "VASP. Each layer is strained to the substrate's lattice and relaxed in r²SCAN+rVV10. Its band edges are HSE06's, plus the shift that spin–orbit coupling gives the valence edge in r²SCAN. A superlattice of the two, relaxed in r²SCAN, lines them up. An alloy's conduction edge is the centre of its lowest unfolded valley. Its valence edge comes from the centre of its cell's three top levels, split again by the standard three-band formula, with its parents' calculated splitting under this strain and the cell's own strength of spin–orbit coupling.", "check_against_measurements": {"summary": "Against 19 measured junctions on (001), the barrier for holes missed by 0.10 eV on average, which passed narrowly. Most were measured by only one laboratory each, 17 have pure silicon as one side, and only three differ in tin, by up to 10%. The four barriers for electrons all join silicon to alloys with at most 35% germanium, so those in germanium-rich or tin alloys are unchecked, as are junctions of germanium with its tin alloys, the (110) face and the gaps.", "properties": {"barrier for holes": {"bar": "met", "least_change_taken_as_resolved": "0.2 eV"}, "barrier for electrons": {"bar": "missed, with only four measured junctions against the six needed, though those were 0.05 eV off on average", "least_change_taken_as_resolved": "0.2 eV"}}}, "limits": "The atoms are at rest and the interfaces abrupt. Each layer is taken as coherent and uniform, whether or not it could be grown so. This method's gaps are mostly too small, by up to about 0.3 eV in cubic III–V compounds, 0.5 in cubic II–VI ones and 0.9 in ZnO, so it can close a narrow gap that is really open. Against the centre of the top levels in cells of 256 atoms, in r²SCAN without spin–orbit coupling, an alloy's valence edge was mostly within 0.04 eV, but up to 0.12 too low in alloys of very unlike anions, whose highest, partly localised level lay up to 0.18 above it. The small cell also mixes the valleys, so the conduction edge can lie 0.3 eV above the cell's lowest level, and is then uncertain by about 0.1.", "definition": "A barrier is the step in energy that a carrier meets in passing from the first layer into the second, as the mean of the superlattice's two interfaces. For electrons it is the second layer's conduction edge less the first's, and for holes the first layer's valence edge less the second's.", "barriers_eV": {"HSE06": {"electrons": 0.182, "holes": -0.093}, "HSE06 with spin–orbit coupling": {"electrons": 0.182, "holes": -0.128}}, "alignment_as_calculated": "of type II, with electrons in the first layer and holes in the second, whose edges lie 0.83 eV apart, though its smaller barrier is near enough to zero for the method's error to change the type", "first_layer": {"material": "Si0.9375Ge0.0625", "cell": "one special quasirandom structure of 32 atoms", "unstrained_a_by_Vegards_law_A": 5.445, "mean_strain_in_plane_percent": 0.88, "strain_along_growth_axis_percent": -0.73, "mean_tensile_stress_in_plane_GPa": 1.6, "mean_bond_lengths_A": {"Si–Ge": 2.395, "Si–Si": 2.362}, "band_gap_eV": {"HSE06": 0.963, "HSE06 with spin–orbit coupling": 0.957}, "HSE06_valleys_above_conduction_edge_eV": {"Δ": [0.16, 0.15, 0.0], "X": [0.28, 0.28, 0.13], "L": [1.04, 1.04, 1.04, 1.04], "Γ": [2.2]}, "splitting_of_top_two_valence_bands_from_its_parents_under_this_strain_eV": 0.096, "small_cells_own_highest_level_above_the_valence_edge_eV": 0.003, "structure_before_relaxing": {"cell_A": [[7.768, 0.0, 0.0], [0.0, 7.768, 0.0], [0.0, 0.0, 10.801]], "symbols": ["Si", "Si", "Si", "Si", "Si", "Si", "Si", "Si", "Si", "Si", "Si", "Si", "Si", "Si", "Si", "Si", "Si", "Si", "Si", "Si", "Si", "Ge", "Si", "Si", "Si", "Si", "Si", "Si", "Si", "Si", "Si", "Ge"], "positions_A": [[0.0, 0.0, 0.675], [1.942, 0.0, 2.025], [1.942, 1.942, 3.375], [0.0, 1.942, 4.725], [0.0, 0.0, 6.075], [1.942, 0.0, 7.425], [1.942, 1.942, 8.775], [0.0, 1.942, 10.125], [0.0, 3.884, 0.675], [1.942, 3.884, 2.025], [1.942, 5.826, 3.375], [0.0, 5.826, 4.725], [0.0, 3.884, 6.075], [1.942, 3.884, 7.425], [1.942, 5.826, 8.775], [0.0, 5.826, 10.125], [3.884, 0.0, 0.675], [5.826, 0.0, 2.025], [5.826, 1.942, 3.375], [3.884, 1.942, 4.725], [3.884, 0.0, 6.075], [5.826, 0.0, 7.425], [5.826, 1.942, 8.775], [3.884, 1.942, 10.125], [3.884, 3.884, 0.675], [5.826, 3.884, 2.025], [5.826, 5.826, 3.375], [3.884, 5.826, 4.725], [3.884, 3.884, 6.075], [5.826, 3.884, 7.425], [5.826, 5.826, 8.775], [3.884, 5.826, 10.125]]}, "structure_after_relaxing": {"cell_A": [[7.768, 0.0, 0.0], [0.0, 7.768, 0.0], [0.0, 0.0, 10.81]], "symbols": ["Si", "Si", "Si", "Si", "Si", "Si", "Si", "Si", "Si", "Si", "Si", "Si", "Si", "Si", "Si", "Si", "Si", "Si", "Si", "Si", "Si", "Ge", "Si", "Si", "Si", "Si", "Si", "Si", "Si", "Si", "Si", "Ge"], "positions_A": [[-0.0, 0.001, 0.674], [1.939, 0.004, 2.031], [1.939, 1.946, 3.378], [0.004, 1.945, 4.725], [0.024, 0.003, 6.056], [1.938, 0.003, 7.427], [1.941, 1.943, 8.784], [0.003, 1.946, 10.14], [0.003, 3.883, 0.68], [1.939, 3.88, 2.032], [1.942, 5.823, 3.372], [0.004, 5.823, 4.724], [0.001, 3.881, 6.076], [1.938, 3.881, 7.428], [1.918, 5.826, 8.763], [0.004, 5.822, 10.139], [3.884, 0.024, 0.695], [5.83, 0.004, 2.032], [5.83, 1.942, 3.384], [3.88, 1.945, 4.726], [3.86, -0.0, 6.062], [5.83, 0.003, 7.427], [5.827, 1.966, 8.804], [3.881, 1.946, 10.14], [3.881, 3.86, 0.701], [5.83, 3.88, 2.033], [5.826, 5.827, 3.378], [3.88, 5.823, 4.725], [3.883, 3.884, 6.082], [5.83, 3.881, 7.428], [5.85, 5.802, 8.784], [3.881, 5.822, 10.14]]}}, "second_layer": {"material": "Si0.71875Ge0.28125", "cell": "one special quasirandom structure of 32 atoms", "unstrained_a_by_Vegards_law_A": 5.493, "mean_strain_in_plane_percent": 0.0, "strain_along_growth_axis_percent": -0.22, "mean_tensile_stress_in_plane_GPa": 0.2, "mean_bond_lengths_A": {"Ge–Ge": 2.423, "Si–Ge": 2.395, "Si–Si": 2.356}, "band_gap_eV": {"HSE06": 1.052, "HSE06 with spin–orbit coupling": 1.011}, "HSE06_valleys_above_conduction_edge_eV": {"Δ": [0.04, 0.04, 0.0], "X": [0.15, 0.14, 0.09], "L": [0.75, 0.75, 0.74, 0.76], "Γ": [2.06]}, "splitting_of_top_two_valence_bands_from_its_parents_under_this_strain_eV": 0.0, "small_cells_own_highest_level_above_the_valence_edge_eV": 0.002, "structure_before_relaxing": {"cell_A": [[7.768, 0.0, 0.0], [0.0, 7.768, 0.0], [0.0, 0.0, 10.986]], "symbols": ["Si", "Si", "Si", "Si", "Ge", "Si", "Si", "Ge", "Si", "Si", "Si", "Si", "Si", "Ge", "Si", "Si", "Ge", "Si", "Si", "Si", "Ge", "Ge", "Ge", "Si", "Si", "Si", "Ge", "Si", "Si", "Si", "Ge", "Si"], "positions_A": [[0.0, 0.0, 0.687], [1.942, 0.0, 2.06], [1.942, 1.942, 3.433], [0.0, 1.942, 4.806], [0.0, 0.0, 6.18], [1.942, 0.0, 7.553], [1.942, 1.942, 8.926], [0.0, 1.942, 10.299], [0.0, 3.884, 0.687], [1.942, 3.884, 2.06], [1.942, 5.826, 3.433], [0.0, 5.826, 4.806], [0.0, 3.884, 6.18], [1.942, 3.884, 7.553], [1.942, 5.826, 8.926], [0.0, 5.826, 10.299], [3.884, 0.0, 0.687], [5.826, 0.0, 2.06], [5.826, 1.942, 3.433], [3.884, 1.942, 4.806], [3.884, 0.0, 6.18], [5.826, 0.0, 7.553], [5.826, 1.942, 8.926], [3.884, 1.942, 10.299], [3.884, 3.884, 0.687], [5.826, 3.884, 2.06], [5.826, 5.826, 3.433], [3.884, 5.826, 4.806], [3.884, 3.884, 6.18], [5.826, 3.884, 7.553], [5.826, 5.826, 8.926], [3.884, 5.826, 10.299]]}, "structure_after_relaxing": {"cell_A": [[7.768, 0.0, 0.0], [0.0, 7.768, 0.0], [0.0, 0.0, 10.962]], "symbols": ["Si", "Si", "Si", "Si", "Ge", "Si", "Si", "Ge", "Si", "Si", "Si", "Si", "Si", "Ge", "Si", "Si", "Ge", "Si", "Si", "Si", "Ge", "Ge", "Ge", "Si", "Si", "Si", "Ge", "Si", "Si", "Si", "Ge", "Si"], "positions_A": [[0.006, -0.021, 0.718], [1.921, -0.003, 2.092], [1.938, 1.957, 3.415], [0.004, 1.971, 4.765], [0.039, 0.004, 6.141], [1.947, -0.0, 7.579], [1.963, 1.93, 8.911], [0.03, 1.945, 10.308], [0.014, 3.904, 0.715], [1.944, 3.887, 2.06], [1.942, 5.811, 3.421], [0.027, 5.798, 4.786], [-0.012, 3.881, 6.14], [1.943, 3.884, 7.53], [1.94, 5.838, 8.934], [0.025, 5.822, 10.314], [3.877, 0.003, 0.696], [5.846, 0.02, 2.061], [5.83, 1.949, 3.413], [3.88, 1.966, 4.759], [3.846, -0.0, 6.134], [5.823, -0.005, 7.53], [5.804, 1.98, 8.91], [3.855, 1.97, 10.287], [3.869, 3.882, 0.694], [5.823, 3.864, 2.029], [5.826, 5.82, 3.42], [3.857, 5.802, 4.78], [3.897, 3.884, 6.134], [5.827, 3.889, 7.483], [5.83, 5.788, 8.933], [3.86, 5.799, 10.293]]}}, "superlattice_before_relaxing": {"cell_A": [[7.768, 0.0, 0.0], [0.0, 7.768, 0.0], [0.0, 0.0, 32.658]], "symbols": ["Si", "Si", "Si", "Si", "Si", "Si", "Si", "Si", "Si", "Si", "Si", "Si", "Si", "Si", "Si", "Si", "Si", "Si", "Si", "Si", "Si", "Ge", "Si", "Si", "Si", "Si", "Si", "Si", "Si", "Si", "Si", "Ge", "Si", "Si", "Si", "Si", "Si", "Si", "Si", "Si", "Si", "Si", "Si", "Si", "Si", "Si", "Si", "Si", "Si", "Si", "Si", "Si", "Ge", "Si", "Si", "Ge", "Si", "Si", "Si", "Si", "Si", "Ge", "Si", "Si", "Ge", "Si", "Si", "Si", "Ge", "Ge", "Ge", "Si", "Si", "Si", "Ge", "Si", "Si", "Si", "Ge", "Si", "Si", "Si", "Si", "Si", "Si", "Si", "Si", "Si", "Ge", "Si", "Si", "Si", "Si", "Si", "Ge", "Si"], "positions_A": [[7.768, 0.001, 0.674], [1.939, 0.004, 2.031], [1.939, 1.946, 3.378], [0.004, 1.945, 4.725], [0.024, 0.003, 6.056], [1.938, 0.003, 7.427], [1.941, 1.943, 8.784], [0.003, 1.946, 10.14], [0.003, 3.883, 0.68], [1.939, 3.88, 2.032], [1.942, 5.823, 3.372], [0.004, 5.823, 4.724], [0.001, 3.881, 6.076], [1.938, 3.881, 7.428], [1.918, 5.826, 8.763], [0.004, 5.822, 10.139], [3.884, 0.024, 0.695], [5.83, 0.004, 2.032], [5.83, 1.942, 3.384], [3.88, 1.945, 4.726], [3.86, 7.768, 6.062], [5.83, 0.003, 7.427], [5.827, 1.966, 8.804], [3.881, 1.946, 10.14], [3.881, 3.86, 0.701], [5.83, 3.88, 2.033], [5.826, 5.827, 3.378], [3.88, 5.823, 4.725], [3.883, 3.884, 6.082], [5.83, 3.881, 7.428], [5.85, 5.802, 8.784], [3.881, 5.822, 10.14], [7.768, 0.001, 11.485], [1.939, 0.004, 12.841], [1.939, 1.946, 14.189], [0.004, 1.945, 15.535], [0.003, 3.883, 11.491], [1.939, 3.88, 12.842], [1.942, 5.823, 14.183], [0.004, 5.823, 15.535], [3.884, 0.024, 11.505], [5.83, 0.004, 12.842], [5.83, 1.942, 14.195], [3.88, 1.945, 15.536], [3.881, 3.86, 11.511], [5.83, 3.88, 12.843], [5.826, 5.827, 14.189], [3.88, 5.823, 15.535], [0.006, 7.748, 16.933], [1.921, 7.765, 18.308], [1.938, 1.957, 19.631], [0.004, 1.971, 20.981], [0.039, 0.004, 22.357], [1.947, 7.768, 23.794], [1.963, 1.93, 25.127], [0.03, 1.945, 26.524], [0.014, 3.904, 16.931], [1.944, 3.887, 18.276], [1.942, 5.811, 19.637], [0.027, 5.798, 21.002], [7.756, 3.881, 22.356], [1.943, 3.884, 23.746], [1.94, 5.838, 25.149], [0.025, 5.822, 26.53], [3.877, 0.003, 16.912], [5.846, 0.02, 18.276], [5.83, 1.949, 19.629], [3.88, 1.966, 20.975], [3.846, 7.768, 22.35], [5.823, 7.764, 23.746], [5.804, 1.98, 25.126], [3.855, 1.97, 26.503], [3.869, 3.882, 16.91], [5.823, 3.864, 18.245], [5.826, 5.82, 19.636], [3.857, 5.802, 20.995], [3.897, 3.884, 22.35], [5.827, 3.889, 23.699], [5.83, 5.788, 25.149], [3.86, 5.799, 26.508], [0.006, 7.748, 27.895], [1.921, 7.765, 29.27], [1.938, 1.957, 30.593], [0.004, 1.971, 31.943], [0.014, 3.904, 27.893], [1.944, 3.887, 29.238], [1.942, 5.811, 30.599], [0.027, 5.798, 31.963], [3.877, 0.003, 27.874], [5.846, 0.02, 29.238], [5.83, 1.949, 30.59], [3.88, 1.966, 31.936], [3.869, 3.882, 27.872], [5.823, 3.864, 29.207], [5.826, 5.82, 30.597], [3.857, 5.802, 31.957]]}, "superlattice_after_relaxing": {"cell_A": [[7.768, 0.0, 0.0], [0.0, 7.768, 0.0], [0.0, 0.0, 32.658]], "symbols": ["Si", "Si", "Si", "Si", "Si", "Si", "Si", "Si", "Si", "Si", "Si", "Si", "Si", "Si", "Si", "Si", "Si", "Si", "Si", "Si", "Si", "Ge", "Si", "Si", "Si", "Si", "Si", "Si", "Si", "Si", "Si", "Ge", "Si", "Si", "Si", "Si", "Si", "Si", "Si", "Si", "Si", "Si", "Si", "Si", "Si", "Si", "Si", "Si", "Si", "Si", "Si", "Si", "Ge", "Si", "Si", "Ge", "Si", "Si", "Si", "Si", "Si", "Ge", "Si", "Si", "Ge", "Si", "Si", "Si", "Ge", "Ge", "Ge", "Si", "Si", "Si", "Ge", "Si", "Si", "Si", "Ge", "Si", "Si", "Si", "Si", "Si", "Si", "Si", "Si", "Si", "Ge", "Si", "Si", "Si", "Si", "Si", "Ge", "Si"], "positions_A": [[7.769, 0.005, 0.666], [1.942, 0.006, 2.018], [1.944, 1.947, 3.366], [0.002, 1.946, 4.707], [0.024, 0.005, 6.044], [1.938, 0.004, 7.419], [1.942, 1.942, 8.78], [0.004, 1.945, 10.138], [0.0, 3.879, 0.671], [1.944, 3.878, 2.011], [1.943, 5.821, 3.357], [0.004, 5.822, 4.711], [0.0, 3.88, 6.066], [1.938, 3.88, 7.421], [1.918, 5.826, 8.758], [0.004, 5.823, 10.136], [3.883, 0.006, 0.667], [5.825, 0.0, 2.016], [5.824, 1.942, 3.366], [3.881, 1.946, 4.718], [3.86, 7.767, 6.053], [5.83, 0.004, 7.42], [5.826, 1.966, 8.802], [3.88, 1.947, 10.143], [3.884, 3.878, 0.661], [5.823, 3.884, 2.016], [5.825, 5.826, 3.367], [3.879, 5.822, 4.714], [3.884, 3.885, 6.074], [5.83, 3.88, 7.422], [5.85, 5.802, 8.78], [3.88, 5.822, 10.141], [7.768, -0.0, 11.486], [1.937, 0.002, 12.847], [1.932, 1.942, 14.196], [0.004, 1.939, 15.558], [0.005, 3.884, 11.488], [1.932, 3.882, 12.852], [1.938, 5.826, 14.198], [-0.002, 5.829, 15.557], [3.884, 0.024, 11.509], [5.831, 0.004, 12.847], [5.836, 1.943, 14.2], [3.88, 1.963, 15.526], [3.879, 3.86, 11.52], [5.836, 3.88, 12.845], [5.831, 5.825, 14.193], [3.886, 5.805, 15.535], [0.004, 7.771, 16.915], [1.918, 7.769, 18.296], [1.938, 1.961, 19.62], [0.007, 1.972, 20.978], [0.042, 0.004, 22.357], [1.948, 7.767, 23.8], [1.964, 1.931, 25.134], [0.032, 1.948, 26.536], [-0.0, 3.881, 16.899], [1.941, 3.883, 18.245], [1.937, 5.807, 19.617], [0.031, 5.797, 20.998], [7.758, 3.881, 22.356], [1.943, 3.885, 23.749], [1.94, 5.837, 25.157], [0.026, 5.819, 26.541], [3.88, 0.004, 16.911], [5.851, 0.025, 18.274], [5.831, 1.95, 19.631], [3.878, 1.968, 20.971], [3.843, 7.766, 22.347], [5.822, 7.763, 23.749], [5.804, 1.983, 25.133], [3.854, 1.973, 26.514], [3.884, 3.88, 16.895], [5.827, 3.86, 18.243], [5.831, 5.82, 19.63], [3.853, 5.8, 20.983], [3.896, 3.886, 22.346], [5.826, 3.89, 23.698], [5.83, 5.785, 25.156], [3.858, 5.796, 26.52], [0.007, 7.746, 27.905], [1.922, 7.764, 29.279], [1.937, 1.942, 30.619], [-0.004, 1.946, 31.968], [0.018, 3.906, 27.915], [1.945, 3.888, 29.275], [1.943, 5.826, 30.63], [0.02, 5.823, 31.992], [3.877, 0.003, 27.882], [5.847, 0.019, 29.248], [5.831, 1.946, 30.602], [3.887, 1.94, 31.959], [3.864, 3.882, 27.893], [5.822, 3.865, 29.224], [5.825, 5.822, 30.615], [3.863, 5.828, 31.992]]}, "run_times": ["r²SCAN+rVV10 relaxation of a strained layer in VASP, 2 runs (32 atoms): 516 to 838 s each on 16 vCPUs (AMD EPYC, Intel Xeon).", "r²SCAN and HSE06 levels of a strained layer in VASP, 2 runs (32 atoms): 400 to 809 s each on 16 vCPUs (AMD EPYC).", "r²SCAN levels of a strained layer, without and with spin–orbit coupling, in VASP, 2 runs (32 atoms): 202 to 331 s each on 16 vCPUs (AMD EPYC).", "r²SCAN relaxation of the superlattice in VASP (96 atoms): 1,296 s on 60 vCPUs (AMD EPYC)."]}